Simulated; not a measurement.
{"formula": "HfZr3O8", "space_group": "P1", "property": "surface energy and band edges", "of": {"face": "(0 0 1)", "terminations": ["O, with O at 0.53 Å, Zr at 1.06 Å, Zr at 1.38 Å, O at 1.94 Å, O at 2.44 Å, O at 2.65 Å, O at 3.16 Å and Hf at 3.69 Å beneath it as cut", "O, with O at 0.50 Å, Zr at 1.05 Å and Hf at 1.38 Å beneath it as cut"]}, "method": {"name": "r²SCAN on a slab", "program": "dft"}, "notes": ["The cut breaks 19.4 Zr–O (2.15 to 2.27 Å) and 3.9 Hf–O (2.25 Å) bonds per nm², for the two new faces together.", "The slab's two sides differ, so its energy and stress are their means, and any pair of numbers is in the order of the terminations.", "The slab is bare and stoichiometric. A learned potential (PET-OMat) chose its cut.", "The values leave out spin–orbit coupling.", "The remaining notes are on the crystal's structure and ground state.", "The gap in r²SCAN is typically 20 to 30% too narrow, by our tests."], "caution": "Some of these results are doubtful; see the notes after them.", "structure": {"cell": {"a": 5.062, "b": 5.088, "c": 5.276, "alpha": 89.92, "beta": 89.98, "gamma": 89.85}, "sites": [["Hf", "1a", 0, 0, 0], ["Zr", "1a", 0.0015, 0.4996, 0.5627], ["Zr", "1a", 0.534, 0.9992, 0.501], ["Zr", "1a", 0.5339, 0.4999, 0.0624], ["O", "1a", 0.1996, 0.8585, 0.6688], ["O", "1a", 0.2, 0.3551, 0.8999], ["O", "1a", 0.3337, 0.8597, 0.1672], ["O", "1a", 0.3392, 0.361, 0.4006], ["O", "1a", 0.732, 0.7508, 0.8025], ["O", "1a", 0.7329, 0.2495, 0.7626], ["O", "1a", 0.8059, 0.7519, 0.3005], ["O", "1a", 0.807, 0.2502, 0.261]], "relaxed_in": "r²SCAN", "starting_structure": "an ordered model of a disordered alloy, made by putting other elements into a structure from the Materials Project or the Crystallography Open Database and relaxing it with the learned potential PET-OMat", "slab": {"atoms": 36, "thickness_A": 15.8, "surface_cell": {"a": 5.06, "b": 5.09, "gamma": 89.9}}}, "values": {"mean_surface_energy_J_per_m2": null, "ionisation_energy_eV": null, "electron_affinity_eV": null}, "ground_state": {"method": "r²SCAN", "program": "dft", "energy_above_hull_meV_per_atom": 18, "magnetic_order": "none"}, "notes_on_the_results": {"notes": ["As cut, the slab has an electric field inside, from a polar cut or from charge that passes between its sides, and it wasn't relaxed. Another termination of this face needn't have one. Such a field tilts a slab's levels, and makes its energy depend on its thickness. So its figures are unreliable, and none is given as a value."], "on_the_method": {"known_error": "None applies, since it gives no value."}}, "run_times": {"this_property": ["The learned potential PET-OMat, first guess at the structure, which DFT may not use (12 atoms): 9 s on 4 vCPUs (AMD EPYC).", "The learned potential PET-OMat, screening and relaxations of candidate slabs, 5 runs (at most 128 atoms): from 73 s (1 face) to 3.6 min (12 faces) on 16 vCPUs, summing to 11 min.", "r²SCAN single point, 30 runs: from 9 s (24 atoms, 54 k-points) to 12 min (144 atoms, 40 k-points, cell with vacuum) on 16 vCPUs (AMD EPYC), summing to 69 min.", "r²SCAN single point, 5 runs (12 atoms): from 11 s (81 k-points) to 14 s (80 k-points) on 4 vCPUs (AMD EPYC), summing to 64 s.", "r²SCAN relaxation in a fixed cell, 4 runs (6 k-points, cell with vacuum): from 70 s (96 atoms, 6 steps) to 3.2 min (144 atoms, 6 steps) on 16 vCPUs (AMD EPYC), summing to 8.5 min.", "r²SCAN single point with band energies, 2 runs (144 atoms, 6 k-points, bands at 17 k-points, cell with vacuum): 3.5 to 4.7 min each on 16 vCPUs (AMD EPYC).", "r²SCAN single point with band energies, 2 runs (12 atoms, bands at 1 k-point): 8 s (36 k-points) and 10 s (48 k-points) on 4 vCPUs (AMD EPYC).", "HSE06 single point with band energies (12 atoms, 36 k-points, bands at 3 k-points): 55 s on 16 vCPUs (Intel Xeon).", "HSE06 single point, 2 runs (96 atoms, 2 k-points, cell with vacuum): 36 to 39 min each on 16 vCPUs (AMD EPYC).", "Together these used 46 vCPU-hours.", "These runs were for 9 cuts of its faces together."]}}